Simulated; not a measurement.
{"reaction": "[VO₂(H₂O)₄]⁺ + C₄H₆O₆ ⇌ [VO₂(C₄H₆O₆)(H₂O)₃]⁺ + H₂O", "what": "Exchange of hydroxide, oxide or water for C₄H₆O₆, to give V(V) with 1 × L-tartrate, at a net charge of +1", "ligand": {"name": "L-tartrate", "as_a_neutral_molecule": "C₄H₆O₆", "SMILES_without_its_movable_protons,_and_with_its_donors_numbered": "[O-:2]C(=[O:3])[C@H]([O-:1])[C@@H]([O-:6])C([O-:4])=[O:5]"}, "about": "An equilibrium in water at 25 °C and infinite dilution, of the sort that decides what wet etches, cleans and polishes dissolve and keep in solution. A complex here has one central atom, and is given in its lowest form found, with whatever number of bound waters that has. Ions and ligands are crossed to fill series, so many of these species would really precipitate, polymerise or react further, or form too slowly to be seen, and none of that is considered.", "series": ["Exchange of hydroxide, oxide or water for C₄H₆O₆, to give M(V) with 1 × L-tartrate, at a net charge of +1", "Exchange of hydroxide, oxide or water for L, with a charge of 0, to give V(V) with 1 × L, at a net charge of +1", "Exchange of hydroxide, oxide or water for C₄H₆O₆, to give V(V) with n × L-tartrate, at a net charge of +1", "Exchange of hydroxide, oxide or water for C₄H₆O₆, to give V(V) with 1 × L-tartrate, at a net charge of q"], "method": {"solvent": "There are two models of the water, both inside a continuum. The fuller one gives each solute 12 explicit outer waters, beyond any that are bound to its centre. The other has no outer waters. The continuum has no hydrogen bonds, and hydrates small or highly charged ions too weakly, so without outer waters a reaction that neutralises charge is often too favourable by many powers of ten.", "structures": "The learned potential OrbMol-v2, with a cheap continuum and corrections from DFT, searched the number of bound waters, the donors, the protons' places, the shape and the conformation. The lowest forms were then relaxed in B3LYP-D4 by PySCF, in C-PCM water with SMD's radii, with def2-SVP on H to F, def2-TZVP on heavier atoms (less the main groups' f functions), and diffuse functions on N, chalcogens and halogens. They were ranked by their free energy in ωB97M-V, the main method, less 8 kJ/mol for each bound water, which is our estimate of its gain from outer waters. The lowest was given outer waters, as were any close second and any likely form with one or two more bound waters, which may last only among outer ones. The lowest of those was then taken, by that method and the potential's vibrations, or by DFT's own where those were in doubt. It's used in every method. The model with no outer waters uses the form from which that cluster was begun, which needn't be its own lowest. Except under its clusters, a species is described below as it is with no outer waters.", "outer_waters": "The learned potential searched about 250 arrangements of the outer waters on that form, and B3LYP-D4 relaxed the whole of the likeliest cluster in which the solute keeps its protons and ligands. Its vibrations are from one-sided differences of DFT's forces, less the potential's estimate of their anharmonic error. A solute X has the chemical potential of X(H₂O)₁₂, less that of (H₂O)₁₂ at a twelfth of the liquid's concentration. One minimum so stands for the liquid's many arrangements. Bound waters may come off as it relaxes, which leaves more than 12 outer ones, and those further ones are subtracted at water's own chemical potential. The solute's conformation isn't searched again among the waters, so it may keep an inner hydrogen bond that they would really open. A free ligand, or an ion with only water's ligands, usually has the mean of two or three independent searches. Any CCSD(T) value with outer waters is ωB97M-V's, plus what CCSD(T) changes in the reaction without them, in which each proton is for this counted as H₃O⁺ less H₂O. There is none if a species has another form among the waters.", "free_energies": "All methods share the terms for nuclear motion: a rigid rotor with B3LYP-D4's unscaled harmonic vibrations, from differences of its forces, with Grimme's free-rotor entropy for modes under about 100 cm⁻¹. Small imaginary wavenumbers, which waters' nearly free turns often give, count as real. The terms include the spin's multiplicity and the symmetry number, which for a complex and its clusters is that of its donors on the nearest ideal polyhedron, halved if it's chiral and its ligand isn't. A linear complex has the whole molecule's, if that is larger. Other forms, conformers and orbital degeneracy aren't counted. Solutes are at 1 mol/L, and water is the pure liquid.", "stand_ins": "So it searched again, with a closed-shell element standing in for the centre, for the outer waters of [VO₂(H₂O)₄]⁺, and for the outer waters of [VO₂(C₄H₆O₆)(H₂O)₃]⁺. DFT relaxed both results with the real element, and the second was taken if it was clearly lower or a new form.", "energies": "Final energies are single points by PySCF, in the def2-TZVPD basis with density fitting, in SMD's continuum of water at 25 °C, with SMD18's radii for Br and I and at least 2 Å for each metal. Elements past Kr have def2's scalar-relativistic core potentials, and there is no other relativity, no spin–orbit coupling and no counterpoise correction. The second continuum is C-PCM, with 1.2 times the van der Waals radii (1.32 Å for H, and at least 2.4 Å for metals) and no surface tensions. The values in a vacuum are on the same structures. There most ions with two or more negative charges don't bind their last electrons, which only the basis holds in.", "water": "With outer waters, a water molecule's chemical potential is the step from (H₂O)₁₂ to (H₂O)₁₃, by the means of about 16 searches of each. Without them, it's that of one molecule in the continuum, at 55.34 mol/L.", "properties": "Charges, spins and Wiberg's bond orders are of ωB97M-V's orbitals in SMD, in intrinsic atomic orbitals that are built on the free atoms' Hartree–Fock orbitals. The frontier levels are that calculation's too, where the lowest empty one is often a diffuse state, and the dipole is about the centre of mass.", "tests": "Of 464 species that were searched again with twice the starts, 13 came out over 14 kJ/mol lower with outer waters, which is 2.5 powers of ten in a constant, and 13 as much higher. The largest fall was 25 kJ/mol. Of 925 searches of outer waters on ions that had several, 1 ended over 25 kJ/mol above their middle one, or the lower of two. Such a stray is left out, but wouldn't be noticed in a complex with a ligand, which nearly always has only one. In 189 reactions with no outer waters, ωB97M-V/def2-QZVPPD was 2.9 kJ/mol from the main method on average (4.2% of their free energies' mean size). In 189 reactions with no outer waters, ωB97M-V by Psi4 was 0.9 kJ/mol from the main method on average (1.3% of their free energies' mean size).", "runs": "The runs below include those on rival forms, whose warnings needn't apply to the forms that are used."}, "results": [{"model": "with 12 outer waters", "equation": "[VO₂(H₂O)₄]⁺ + C₄H₆O₆ ⇌ [VO₂(C₄H₆O₆)(H₂O)₃]⁺ + H₂O", "known_error": "We found too few measured constants of this sort to check it. As a rough guide, this is the check of our binding constants. Against 553 binding constants that were measured, or follow from measured constants, ωB97M-V's values with 12 outer waters were 2.5 powers of ten off on average (50% of their mean size), with a mean error of +1.8.", "scatter": "Independent searches of one solute's outer waters scatter by about 6 kJ/mol, which here is a standard deviation of about 1.3 in the value.", "log₁₀ K of exchange": {"ωB97M-V": -1.7, "PBE0-D3(BJ)": -1.8, "r²SCAN-D4": -1.9}, "agreement": "The 3 methods agree in sign, and span 0.2, or 12% of ωB97M-V's value. They share the structures and the model of the water, whose errors aren't in that spread."}, {"model": "with no outer waters", "equation": "[VO₂(H₂O)₄]⁺ + C₄H₆O₆ ⇌ [VO₂(C₄H₆O₆)(H₂O)₃]⁺ + H₂O", "known_error": "We found too few measured constants of this sort to check it. As a rough guide, this is the check of our binding constants. Against 553 binding constants that were measured, or follow from measured constants, ωB97M-V's values with no outer waters were 9.3 powers of ten off on average (185% of their mean size), with a mean error of +9.3.", "log₁₀ K of exchange": {"ωB97M-V": -4.0, "PBE0-D3(BJ)": -3.6, "r²SCAN-D4": -3.8, "LC-ωPBE-D3(BJ)": -4.3}, "agreement": "The 4 methods agree in sign, and span 0.7, or 17% of ωB97M-V's value. They share the structures and the model of the water, whose errors aren't in that spread.", "in_another_continuum": {"ωB97M-V in C-PCM": -5.2}}], "free_energy's_parts_kJ_per_mol": {"ωB97M-V energy in a vacuum": -53.7, "ωB97M-V SMD solvation": 49.8, "B3LYP-D4 nuclear motion, with spin and symmetry": 26.7, "total with no outer waters": 22.8, "ωB97M-V change to the model with outer waters": -13.3, "total with 12 outer waters": 9.5}, "species": [{"species": "[VO₂(H₂O)₄]⁺", "spin": "singlet", "coordination_number": 6, "shape": "distorted octahedral", "opposite_each_other": ["H₂O and H₂O", "H₂O and O", "H₂O and O"], "bonds_to_the_centre": [{"donor": "O", "B3LYP-D4_lengths_Å": [1.603, 1.603], "ωB97M-V_bond_orders": [1.93, 1.93]}, {"donor": "H₂O", "B3LYP-D4_lengths_Å": [2.057, 2.058, 2.253, 2.256], "ωB97M-V_bond_orders": [0.34, 0.34, 0.18, 0.18]}], "ωB97M-V_charges_e": {"V": 1.41, "H₂O, on average": 0.17, "O, on average": -0.55}, "most_positive_proton": {"on": "O", "ωB97M-V_charge_e": 0.45, "B3LYP-D4_bond_length_Å": 0.973}, "ωB97M-V_levels_eV": {"highest filled": -10.838, "lowest empty": -0.343}, "ωB97M-V_dipole_D": 14.75, "ωB97M-V_SMD_solvation_energy_kJ_per_mol": -408.0, "B3LYP-D4_zero_point_energy_kJ_per_mol": 280.5, "symmetry_number": 2, "searched": {"relaxations by the learned potential": 264, "constitutions ranked by DFT": 20, "forms that DFT began to relax": 6}, "other_forms": [{"form": "[VO₂(H₂O)₃]⁺", "spin": "singlet", "shape": "trigonal bipyramidal", "donors": {"H₂O": 3, "O": 2}, "free_energy_above_it_with_no_outer_waters_kJ_per_mol": {"ωB97M-V": 1.6, "PBE0-D3(BJ)": -1.0, "r²SCAN-D4": 6.1, "LC-ωPBE-D3(BJ)": -2.3}}, {"form": "[VO(OH)₂(H₂O)]⁺", "spin": "singlet", "shape": "tetrahedral", "donors": {"O": 1, "H₂O": 1, "OH": 2}, "free_energy_above_it_with_no_outer_waters_kJ_per_mol": {"ωB97M-V": 14.8, "PBE0-D3(BJ)": 5.2, "r²SCAN-D4": 15.1, "LC-ωPBE-D3(BJ)": 8.6}}], "its_clusters_with_outer_waters": [{"hydrogen_bonds_given_to_the_outer_waters": 8, "hydrogen_bonds_taken_from_them": 4, "ωB97M-V_charge_on_them_e": 0.47, "B3LYP-D4_bonds_to_the_centre_Å": {"O": [1.614, 1.616], "H₂O": [2.021, 2.034, 2.223, 2.29]}, "ωB97M-V_chemical_potential_less_that_with_no_outer_waters_kJ_per_mol": -29.9}, {"hydrogen_bonds_given_to_the_outer_waters": 8, "hydrogen_bonds_taken_from_them": 4, "ωB97M-V_charge_on_them_e": 0.47, "B3LYP-D4_bonds_to_the_centre_Å": {"O": [1.613, 1.618], "H₂O": [2.015, 2.041, 2.238, 2.266]}, "ωB97M-V_chemical_potential_less_that_with_no_outer_waters_kJ_per_mol": -30.5}, {"hydrogen_bonds_given_to_the_outer_waters": 8, "hydrogen_bonds_taken_from_them": 3, "ωB97M-V_charge_on_them_e": 0.52, "B3LYP-D4_bonds_to_the_centre_Å": {"O": [1.615, 1.62], "H₂O": [2.019, 2.035, 2.179, 2.3]}, "ωB97M-V_chemical_potential_less_that_with_no_outer_waters_kJ_per_mol": -39.1}]}, {"species": "C₄H₆O₆", "spin": "singlet", "the_ligands'_movable_protons_are_on": {"carboxyl O": 2, "alcohol O": 2}, "most_positive_proton": {"on": "O", "ωB97M-V_charge_e": 0.438, "B3LYP-D4_bond_length_Å": 0.977}, "ωB97M-V_most_negative_donor's_charge_e": -0.63, "ωB97M-V_levels_eV": {"highest filled": -10.452, "lowest empty": 0.773}, "ωB97M-V_dipole_D": 5.71, "ωB97M-V_SMD_solvation_energy_kJ_per_mol": -78.4, "B3LYP-D4_zero_point_energy_kJ_per_mol": 299.2, "symmetry_number": 1, "searched": {"relaxations by the learned potential": 220, "constitutions ranked by DFT": 1, "forms that DFT began to relax": 5}, "its_clusters_with_outer_waters": [{"hydrogen_bonds_given_to_the_outer_waters": 3, "hydrogen_bonds_taken_from_them": 6, "ωB97M-V_charge_on_them_e": 0.05, "ωB97M-V_chemical_potential_less_that_with_no_outer_waters_kJ_per_mol": 4.9}, {"hydrogen_bonds_given_to_the_outer_waters": 4, "hydrogen_bonds_taken_from_them": 5, "ωB97M-V_charge_on_them_e": 0.13, "ωB97M-V_chemical_potential_less_that_with_no_outer_waters_kJ_per_mol": 5.6}, {"hydrogen_bonds_given_to_the_outer_waters": 3, "hydrogen_bonds_taken_from_them": 4, "ωB97M-V_charge_on_them_e": 0.14, "ωB97M-V_chemical_potential_less_that_with_no_outer_waters_kJ_per_mol": -3.9}]}, {"species": "[VO₂(C₄H₆O₆)(H₂O)₃]⁺", "spin": "singlet", "coordination_number": 6, "shape": "distorted octahedral", "opposite_each_other": ["H₂O and H₂O", "H₂O and O", "O and carboxyl O of C₄H₆O₆"], "bonds_to_the_centre": [{"donor": "carboxyl O of C₄H₆O₆", "B3LYP-D4_lengths_Å": [2.311], "ωB97M-V_bond_orders": [0.15]}, {"donor": "O", "B3LYP-D4_lengths_Å": [1.6, 1.605], "ωB97M-V_bond_orders": [1.94, 1.92]}, {"donor": "H₂O", "B3LYP-D4_lengths_Å": [2.029, 2.057, 2.235], "ωB97M-V_bond_orders": [0.37, 0.34, 0.19]}], "ωB97M-V_charges_e": {"V": 1.39, "C₄H₆O₆": 0.19, "O, on average": -0.54, "H₂O, on average": 0.17}, "the_ligands'_movable_protons_are_on": {"carboxyl O": 2, "alcohol O": 2}, "most_positive_proton": {"on": "O", "ωB97M-V_charge_e": 0.45, "B3LYP-D4_bond_length_Å": 0.973}, "ωB97M-V_levels_eV": {"highest filled": -10.786, "lowest empty": -0.32}, "ωB97M-V_dipole_D": 16.64, "ωB97M-V_SMD_solvation_energy_kJ_per_mol": -405.8, "B3LYP-D4_zero_point_energy_kJ_per_mol": 522.1, "symmetry_number": 1, "searched": {"relaxations by the learned potential": 264, "constitutions ranked by DFT": 32, "forms that DFT began to relax": 9}, "other_forms": [{"form": "[VO(C₄H₅O₆)(OH)(H₂O)₂]⁺", "spin": "singlet", "shape": "octahedral", "donors": {"alcohol O of C₄H₅O₆": 1, "carboxyl O of C₄H₅O₆": 1, "H₂O": 2, "OH": 1, "O": 1}, "the_ligands'_movable_protons_are_on": {"carboxyl O": 2, "alcohol O": 1}, "free_energy_above_it_with_no_outer_waters_kJ_per_mol": {"ωB97M-V": -16.0, "PBE0-D3(BJ)": -20.3, "r²SCAN-D4": -26.0, "LC-ωPBE-D3(BJ)": -18.6}}, {"form": "[VO(C₄H₅O₆)(OH)(H₂O)₂]⁺", "spin": "singlet", "shape": "trigonal bipyramidal", "donors": {"alcohol O of C₄H₅O₆": 1, "H₂O": 2, "OH": 1, "O": 1}, "the_ligands'_movable_protons_are_on": {"carboxyl O": 2, "alcohol O": 1}, "free_energy_above_it_with_no_outer_waters_kJ_per_mol": {"ωB97M-V": -0.2, "PBE0-D3(BJ)": -10.6, "r²SCAN-D4": -10.6, "LC-ωPBE-D3(BJ)": -4.7}}], "B3LYP-D4_harmonic_wavenumbers_cm⁻¹": "19 41 55 65 78 102 120 130 134 152 165 178 189 206 208 230 242 252 261 269 290 296 330 371 381 417 427 432 434 446 469 501 518 557 598 620 640 661 662 673 701 742 802 830 842 946 962 1024 1041 1120 1128 1174 1184 1226 1252 1288 1323 1367 1383 1399 1438 1573 1579 1606 1749 1761 3088 3110 3386 3588 3669 3679 3703 3717 3718 3768 3792 3812", "B3LYP-D4_atoms_Å": "V 0.000 0.000 0.000; O 2.187 -0.749 -0.028; C 2.984 -1.500 0.519; O 2.594 -2.614 1.088; C 4.470 -1.153 0.574; O 5.198 -2.112 1.296; C 4.670 0.320 1.062; O 4.146 1.251 0.163; C 4.103 0.509 2.471; O 4.869 -0.060 3.391; O 3.058 1.080 2.720; H 4.824 -1.171 -0.469; H 5.758 0.476 1.118; O -1.579 0.193 0.169; O -0.036 -1.062 -1.762; O 0.536 0.478 1.898; O 0.556 1.347 -0.673; O -0.207 -2.082 0.785; H 3.364 -3.087 1.475; H 5.233 -1.887 2.243; H 3.215 1.031 -0.027; H 4.457 0.004 4.276; H -0.188 -2.017 -1.652; H 0.746 -0.965 -2.333; H 1.474 0.733 2.080; H 0.271 -0.148 2.592; H -0.916 -2.204 1.435; H 0.576 -2.542 1.135", "forms_compared_with_outer_waters": {"about": "Each is from its own search, and as DFT left it. Their free energies are by ωB97M-V and the learned potential's vibrations, and are unsure by about 10 kJ/mol. ", "forms": [{"form": "[VO₂(C₄H₆O₆)(H₂O)₃]⁺", "spin": "singlet", "shape": "octahedral", "donors": {"carboxyl O of C₄H₆O₆": 1, "O": 2, "H₂O": 3}, "the_ligands'_movable_protons_are_on": {"carboxyl O": 2, "alcohol O": 2}, "free_energy_kJ_per_mol": 0}, {"form": "[VO(C₄H₅O₆)(OH)(H₂O)₂]⁺", "spin": "singlet", "shape": "octahedral", "donors": {"alcohol O of C₄H₅O₆": 1, "carboxyl O of C₄H₅O₆": 1, "H₂O": 2, "OH": 1, "O": 1}, "the_ligands'_movable_protons_are_on": {"carboxyl O": 2, "alcohol O": 1}, "free_energy_kJ_per_mol": 16}]}, "its_clusters_with_outer_waters": [{"hydrogen_bonds_given_to_the_outer_waters": 6, "hydrogen_bonds_taken_from_them": 5, "ωB97M-V_charge_on_them_e": 0.5, "B3LYP-D4_bonds_to_the_centre_Å": {"carboxyl O of C₄H₆O₆": [2.203], "O": [1.612, 1.621], "H₂O": [1.975, 2.027, 2.331]}, "ωB97M-V_chemical_potential_less_that_with_no_outer_waters_kJ_per_mol": -53.4}], "the_first_cluster's_B3LYP-D4_atoms_Å": "V 0.000 0.000 0.000; O 2.020 -0.258 0.839; C 2.836 -1.160 1.024; O 2.487 -2.402 0.903; C 4.267 -0.798 1.415; O 4.920 -1.840 2.089; C 4.313 0.553 2.187; O 4.214 1.653 1.315; C 3.223 0.619 3.254; O 3.262 -0.391 4.080; O 2.399 1.525 3.277; H 4.807 -0.634 0.468; H 5.289 0.568 2.702; O -1.596 -0.105 -0.258; O 0.619 -1.349 -1.303; O -0.137 0.991 1.763; O 0.524 1.256 -0.863; O -0.192 -1.858 1.395; H 3.201 -3.129 0.976; H 4.521 -1.953 2.969; H 3.453 2.190 1.608; H 2.472 -0.399 4.758; H 0.387 -2.328 -1.237; H 1.564 -1.268 -1.676; H 0.693 1.148 2.254; H -0.875 0.767 2.433; H -1.019 -2.398 1.289; H 0.555 -2.457 1.219; O -3.687 -0.667 1.560; H -3.075 -0.390 0.846; H -3.487 -1.621 1.647; O -2.015 0.427 3.443; H -2.709 0.053 2.843; H -1.617 -0.363 3.873; O -0.503 -1.775 4.153; H -0.288 -1.844 3.192; H -0.854 -2.640 4.413; O 3.338 1.486 -1.388; H 2.374 1.520 -1.220; H 3.728 1.488 -0.489; O 1.306 -0.503 5.687; H 0.625 -1.018 5.180; H 1.517 -1.039 6.468; O -0.008 -3.867 -1.367; H 0.325 -4.458 -0.655; H -0.975 -3.805 -1.272; O -2.597 -2.599 -1.389; H -3.431 -2.518 -1.876; H -2.331 -1.684 -1.165; O 4.857 -2.964 -1.434; H 5.161 -3.503 -2.180; H 4.552 -3.608 -0.761; O -2.521 -3.225 1.244; H -2.557 -4.157 1.507; H -2.675 -3.201 0.269; O 3.838 -4.528 0.694; H 4.373 -4.932 1.394; H 3.006 -5.059 0.623; O 1.282 -5.543 0.486; H 1.169 -6.469 0.218; H 0.891 -5.497 1.374; O 2.995 -1.102 -2.284; H 3.275 -0.211 -1.962; H 3.652 -1.751 -1.936"}], "run_times": ["a search by a learned potential (OrbMol-v2, with a cheap continuum), with single points by B3LYP-D4 in C-PCM water in PySCF, 2 runs (3 to 15 atoms): 18 to 154 s each on 8 vCPUs (AMD EPYC).", "relaxation of the likeliest forms by B3LYP-D4 in C-PCM water, in PySCF, 2 runs (15 to 16 atoms): 200 to 231 s each on 8 vCPUs (AMD EPYC).", "a search by a learned potential (OrbMol-v2, with a cheap continuum), with single points and forces by B3LYP-D4 in C-PCM water in PySCF (18 atoms): 190 s on 8 vCPUs (AMD EPYC).", "relaxation of the likeliest forms by B3LYP-D4 in C-PCM water, in PySCF (3 atoms): 17 s on 4 vCPUs (AMD EPYC).", "vibrations by B3LYP-D4 in C-PCM water, in PySCF, 3 runs (3 to 12 atoms): 5 to 285 s each on 4 vCPUs (AMD EPYC).", "def2-TZVPD single points in PySCF, in four functionals in SMD water, and in ωB97M-V also in C-PCM and a vacuum, 9 runs (3 to 16 atoms): 11 to 448 s each on 4 vCPUs (AMD EPYC).", "vibrations by B3LYP-D4 in C-PCM water, in PySCF, 5 runs (15 to 28 atoms): 182 to 1,938 s each on 16 vCPUs (AMD EPYC).", "a search for forms with more bound waters by a learned potential (OrbMol-v2, with a cheap continuum), with single points by B3LYP-D4 in C-PCM water in PySCF, 2 runs (18 to 31 atoms): 81 to 173 s each on 8 vCPUs (AMD EPYC).", "a search of outer waters by a learned potential (OrbMol-v2, with a cheap continuum), 8 runs (51 to 64 atoms): 616 to 1,729 s each on 32 vCPUs (AMD EPYC, Intel Xeon).", "relaxation with outer waters by B3LYP-D4 in C-PCM water, in PySCF, 9 runs (51 to 52 atoms): 500 to 1,199 s each on 16 vCPUs (AMD EPYC, Intel Xeon).", "a search of outer waters by a learned potential (OrbMol-v2, with a cheap continuum), with a closed-shell stand-in for the centre, 5 runs (51 to 64 atoms): 769 to 1,837 s each on 32 vCPUs (AMD EPYC, Intel Xeon).", "vibrations with outer waters by B3LYP-D4 in C-PCM water, in PySCF, 16 runs (51 to 64 atoms): 1,365 to 4,216 s each on 32 vCPUs (AMD EPYC, Intel Xeon).", "def2-TZVPD single points in PySCF, in three functionals in SMD water, 6 runs (51 to 52 atoms): 994 to 1,316 s each on 16 vCPUs (AMD EPYC, Intel Xeon).", "a search by a learned potential (OrbMol-v2, with a cheap continuum), with single points by B3LYP-D4 in C-PCM water in PySCF (16 atoms): 230 s on 16 vCPUs (AMD EPYC).", "a search by a learned potential (OrbMol-v2, with a cheap continuum), with single points and forces by B3LYP-D4 in C-PCM water in PySCF (31 atoms): 1,265 s on 16 vCPUs (AMD EPYC).", "relaxation of the likeliest forms by B3LYP-D4 in C-PCM water, in PySCF (28 atoms): 907 s on 16 vCPUs (Intel Xeon).", "def2-TZVPD single points in PySCF, in four functionals in SMD water, and in ωB97M-V also in C-PCM and a vacuum, 4 runs (25 to 28 atoms): 997 to 1,683 s each on 8 vCPUs (AMD EPYC, Intel Xeon).", "relaxation with outer waters by B3LYP-D4 in C-PCM water, in PySCF, 4 runs (61 to 64 atoms): 914 to 1,126 s each on 32 vCPUs (AMD EPYC, Intel Xeon).", "def2-TZVPD single points in PySCF, in three functionals in SMD water, 2 runs (61 to 64 atoms): 1,857 to 2,234 s each on 32 vCPUs (AMD EPYC, Intel Xeon)."]}